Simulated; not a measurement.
{"formula": "Ca2AgCuF8", "space_group": "P-1", "property": "refractive index and optical absorption", "method": {"name": "r²SCAN by independent particles, moved to HSE06's gap, without excitons, local fields, phonons or spin–orbit coupling", "program": "dft", "known_error": "We have no test on magnets, and in our tests on 54 other crystals with direct gaps over 1.2 eV, it missed the refractive index measured below the gap by 3% on average."}, "notes": ["The onsets share the error of HSE06's gap. In our tests on 44 magnetic insulators of 3d metals, HSE06 missed the measured gap, mostly an edge of absorption, by 0.7 eV on average, and was usually too wide.", "Coordinates of k are in the reciprocal axes of the conventional cell.", "The remaining notes are on the crystal's structure and ground state.", "r²SCAN can choose the wrong magnetic order, or give one to a crystal that really has none."], "caution": "Some of these results are doubtful; see the notes after them.", "structure": {"cell": {"a": 3.907, "b": 5.327, "c": 7.8, "alpha": 82.27, "beta": 88.85, "gamma": 82.08}, "sites": [["Ag", "1a", 0, 0, 0], ["Ca", "2i", 0.4966, 0.4894, 0.2556], ["Cu", "1b", 0, 0, 0.5], ["F", "2i", 0.0534, 0.2706, 0.7796], ["F", "2i", 0.0581, 0.2232, 0.2948], ["F", "2i", 0.4041, 0.7608, 0.4714], ["F", "2i", 0.449, 0.7467, 0.9739]], "relaxed_in": "r²SCAN", "starting_structure": "a calculated one from the Alexandria database"}, "values": {"refractive_index_at_long_wavelengths": 1.57, "electronic_permittivity": 2.46, "refractive_index_at_589_nm": 1.59, "refractive_index_at_589_nm_by_polarisation": {"at 48° from b": 1.49, "at 45° from a": 1.62, "at 42° from b": 1.66}, "birefringence_at_long_wavelengths": 0.146, "birefringence_at_589_nm": 0.168, "abbe_number": 30, "onset_of_direct_absorption_at_1_per_μm_eV": 3.46, "onset_above_band_gap_eV": 0.37, "onset_of_direct_absorption_at_10_per_μm_eV": 5.29, "direct_absorption_at_589_nm_per_μm": 0, "efficiency_of_an_ideal_solar_cell_0.5_μm_thick_by_direct_absorption_percent": 0.9}, "ground_state": {"method": "r²SCAN", "program": "dft", "energy_above_hull_meV_per_atom": 37, "magnetic_order": "ferrimagnetic"}, "notes_on_the_results": {"notes": ["Every transition is moved up by 1.97 eV, which makes the least direct gap 3.46 eV, as in HSE06. The band gap in HSE06 is 3.09 eV, and without a phonon or the flip of a spin nothing is absorbed between the two.", "The transition across r²SCAN's least direct gap, at the zone-boundary point k = (0.5, 0.5, 0), is forbidden or nearly so: its Kane energy 2|p|²/m is under 0.01 eV. No transition at that point up to 3.0 eV higher has a mean Kane energy of 1 eV.", "Some polarisation reaches 1 per μm at 3.46 eV, and at 4.15 eV all of them do, a spread of 0.68 eV. The first polarisation lies at 37° from c and the last at 49° from b, 82° apart. In between, the strongest absorption falls back to 0.16 per μm, at 3.64 eV.", "Up to 10 eV, the mean ε₂, smoothed, has peaks of 0.33 at 4.4 eV, 1.3 at 5.8 eV, 1.5 at 6.8 eV and 0.55 at 7.9 eV.", "Sunlight (AM1.5G) offers 1.4 mA/cm² above the band gap of 3.09 eV, of which a film 500 nm thick on a mirror, with no reflection at its front, absorbs 0.4 by direct transitions. With only the radiative loss of a perfect absorber with that gap, a film's efficiency would be 0.9%. That is as uncertain as the absorption near the edge.", "The shift exceeds the gap that it corrects, so the strength of the absorption near the edge is uncertain. Where that absorption is strong, the index is uncertain too, even at long wavelengths. In a magnet one shift for all transitions is crude, and those within an ion's own shell, which colour many such crystals, are missing.", "The remaining notes are on the crystal's structure and ground state.", "Without a U, the gap in r²SCAN of a compound with moments on an open d shell can be several times too narrow."]}, "run_times": {"this_property": ["HSE06 single point with band energies (12 atoms, 64 k-points, bands at 2 k-points, spin-polarised): 47 s on 16 vCPUs (AMD EPYC).", "r²SCAN single point with independent-particle optics, 2 runs (12 atoms, 280 k-points, spin-polarised): 49 s (1 k-point for the optics, 26 empty bands) and 6.2 min (46 empty bands) on 16 vCPUs (AMD EPYC).", "Together these used 2.1 vCPU-hours."]}}